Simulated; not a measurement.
{"fragment": "SiN(C(CH3)(NCH(CH3)2))(CH(CH3)2)", "formula": "SiC8H17N2", "face": "CoSi(100)", "about": "Part of a network of reactions for the thermal atomic layer deposition of CoSi on itself. The slab was cut from the crystal at rev-vdW-DF2's lattice (a = 4.419 Å), and is 7.5 Å thick, with its lowest 50% of atoms held and Co and Si outermost. In rev-vdW-DF2 it had the lowest surface energy, by only 1 to 3%, of 29 endings of 6 low-index faces that aren't polar, each in its smallest cell, at chemical potentials midway between those of the film's equilibria with its two neighbouring solids. In rev-vdW-DF2's tests of this slab with Cl, CO and an adatom, a finer k-mesh than the energies' moved an energy of adsorption by up to 0.008 eV (0.5%), a wider cell (where the site was the same) by 0.005 eV (0.3%), and more held layers by 0.01 eV (0.7%), where the percentages are of those energies' mean size. The clean slab has no moment in rev-vdW-DF2, but r²SCAN+rVV10 has a magnetic state that is 20 meV an atom lower, which isn't used.", "method": "Plane-wave PAW DFT. rev-vdW-DF2 made the structures and vibrations, from starts that learned potentials proposed, and r²SCAN+rVV10, optB88-vdW and RPBE are single points on those structures. optB88-vdW is close kin to rev-vdW-DF2, so their agreement shows little, and RPBE has no dispersion, so it binds large fragments too weakly. A star marks what is adsorbed. Each fragment is alone in its cell on a clean face, where a film that grows is crowded and rough. Energies are electronic, with no zero-point energy unless they say so. The slab is Co64Si64, with its lowest 64 atoms held, in a cell of 1.56 nm² by 25 Å, with a dipole correction. Its k-mesh is 2×2 shifted for structures and 2×2 shifted for energies, which are extrapolated from a Gaussian smearing of 0.2 eV. Each energy had a search for lower electronic states. rev-vdW-DF2's also tested for a magnet, and the other methods have spin only where it found one. Free molecules and solids were relaxed in rev-vdW-DF2 too, in cells and meshes of their own, and each method has one cutoff for them and the slab. Atoms count as bonded within 1.22 times the sum of their covalent radii plus 0.1 Å, and hollows of different stacking aren't told apart. Wavenumbers are with the slab held still, so by the reduced mass the stretch of a bond to one of its atoms is too low, by up to about half where that atom is much the lighter.", "search": "The learned potential PET-MAD relaxed 112 starts, which were made by docking it at random sites. It then tried 96 changes to the lowest. Another learned potential relaxed 144 more starts. DFT relaxed 4 of the proposed structures.", "known_errors": ["Against 9 binding energies of H, O and small molecules on Ru, Rh and Ir, derived from measurements, the mean absolute error was 0.33 eV (29% of the mean size) in rev-vdW-DF2, 0.49 (43%) in r²SCAN+rVV10, 0.33 (29%) in optB88-vdW and 0.29 (25%) in RPBE. In rev-vdW-DF2, all of them were too strong. RPBE's error is mostly that of NH₃ and two alkanes, which it binds too weakly or not at all. In rev-vdW-DF2, 7 differences between them of over 0.2 eV (0.61 on average) were 25% off, and 100% had the right sign. So rev-vdW-DF2 missed our pass mark (0.2 eV and 25%, with differences under 50% off and 85% right in sign). Trends between faces are barely tested. No measured case had a halogen, a precursor or a large ligand, or was on Mo or a compound.", "A random 75 early fragments were searched again, about three times as hard and from another seed. In rev-vdW-DF2 that found a state over 0.1 eV lower (3% of a mean formation energy) in 6 of them, by at most 0.8 eV. The larger ones among them had had about 50 to 65 starts on PET-MAD, where later ones have 112."], "first_starts_that_became_something_else_on_PET-MAD": {"[CH3][CH]([CH3])[N]1[Si]2[N]([CH]([CH3])[CH3])[C]12[CH3]*": 18, "iPr-amd* + Si*": 6, "cyclo[C(CH3)N(CH(CH3)2)SiN(CH(CH3)2)]*": 3, "cyclo[C(CH3)(NCH(CH3)2)N(CH(CH3)2)Si]*": 3}, "formation_energy_eV": {"reaction": "8 CH4(g) + 2 NH3(g) + SiH4(g) → SiN(C(CH3)(NCH(CH3)2))(CH(CH3)2)* + 12.5 H2(g)", "rev-vdW-DF2": 4.83, "r²SCAN+rVV10": 5.54, "optB88-vdW": 4.81, "RPBE": 8.22, "range": "3.41 eV, 58% of their mean size (0.73 eV without RPBE)", "signs": "agree"}, "in_rev-vdW-DF2": {"bonded": "N to 1 Co; Si to 3 Co and 2 Si", "bonds_to_the_slab_Å": {"N6–Co(s)": [2.05], "Si18–Si(s)": [2.29, 2.31], "Si18–Co(s)": [2.39, 2.41, 2.57]}, "own_bonds_Å": {"C1–C5": 1.51, "C5–N6": 1.32, "N6–C7": 1.5, "C7–C9": 1.53, "C7–C13": 1.53, "C5–N17": 1.38, "N17–Si18": 1.77, "N17–C19": 1.49, "C19–C21": 1.53, "C19–C25": 1.53}, "bader_charge_e": 0.02, "bader_charges_e": {"C1": 0.02, "C5": 0.99, "N6": -1.09, "C7": 0.31, "C9": 0.02, "C13": 0.02, "N17": -1.43, "Si18": 0.72, "C19": 0.34, "C21": 0.02, "C25": 0.01}, "work_function_eV": {"clean": 4.79, "with_it": 3.65}, "d_band_centre_of_the_bonded_atoms_when_clean_eV": -1.15, "largest_move_of_a_slab_atom_Å": 0.32, "wavenumbers_cm-1": "39 40 53 62 74 114 128 140 152 159 175 203 211 228 236 248 277 316 334 338 388 412 422 460 467 499 582 583 704 768 862 865 897 898 913 921 930 993 1008 1038 1101 1114 1119 1134 1155 1161 1297 1304 1307 1335 1343 1348 1350 1360 1367 1371 1417 1421 1425 1427 1430 1439 1444 1446 1451 1463 1527 2911 2922 2928 2934 2938 2953 2979 2991 2994 2996 3004 3010 3014 3016 3017 3021 3155", "poses_and_their_eV_above_it_on_the_structures_mesh": [["N to 1 Co; Si to 3 Co and 2 Si", 0.0], ["N to 1 Co and 1 Si; Si to 2 Co and 3 Si", 0.24]], "structure_Å": "C1 0.00 0.00 4.64; H2 -0.14 0.98 5.12; H3 0.87 -0.48 5.11; H4 -0.88 -0.60 4.86; C5 0.22 0.17 3.16; N6 -0.62 -0.24 2.23; C7 -1.85 -1.00 2.63; H8 -2.34 -1.22 1.67; C9 -1.57 -2.39 3.21; H10 -2.51 -2.96 3.21; H11 -0.86 -2.93 2.58; H12 -1.18 -2.39 4.24; C13 -2.89 -0.16 3.38; H14 -3.87 -0.66 3.29; H15 -2.99 0.83 2.92; H16 -2.68 -0.02 4.45; N17 1.39 0.80 2.79; Si18 1.76 0.84 1.06; C19 2.36 1.34 3.78; H20 1.86 1.35 4.75; C21 3.58 0.43 3.88; H22 3.29 -0.60 4.13; H23 4.14 0.41 2.94; H24 4.26 0.79 4.67; C25 2.74 2.79 3.47; H26 1.84 3.42 3.38; H27 3.31 2.87 2.53; H28 3.37 3.19 4.28; Co(s) -0.31 0.00 0.22; Co(s) 2.13 -0.63 -0.82; Si(s) 0.93 1.72 -0.88; Si(s) 3.83 0.95 0.05; Co(s) 2.57 3.05 0.02"}, "run_times": ["a search for a fragment's poses with the learned potential PET-MAD (156 atoms): 1,336 s on 16 vCPUs (AMD EPYC).", "relaxations with a learned potential, and not DFT (156 atoms): 37 s on one shared H100.", "rev-vdW-DF2 relaxation of a slab, 5 runs (128 to 156 atoms): 64 to 571 s each on 16 vCPUs (AMD EPYC).", "rev-vdW-DF2 single point on a slab, with a search for lower electronic states, 3 runs (128 to 156 atoms): 55 to 4,833 s each on 16 vCPUs (AMD EPYC, Intel Xeon).", "r²SCAN+rVV10 single point on a slab, with a search for lower electronic states, 2 runs (128 to 156 atoms): 196 to 215 s each on 16 vCPUs (AMD EPYC).", "optB88-vdW single point on a slab, with a search for lower electronic states, 2 runs (128 to 156 atoms): 63 to 101 s each on 16 vCPUs (AMD EPYC, Intel Xeon).", "RPBE single point on a slab, with a search for lower electronic states, 2 runs (128 to 156 atoms): 44 to 55 s each on 16 vCPUs (AMD EPYC).", "rev-vdW-DF2 force constants of an adsorbate by finite differences in the DFT code, 5 runs (156 atoms): 828 to 1,705 s each on 16 vCPUs (AMD EPYC, Intel Xeon)."]}